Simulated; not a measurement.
{"defect": "a vacancy of O", "passivant": "F", "place": "5.2 Å into the amorphous Al₂O₃ from interface 1, amorphous InGaZn₄O₇ under amorphous Al₂O₃", "stack": "amorphous Al₂O₃ on amorphous InGaZn₄O₇", "series": ["the passivants of one O vacancy (at O250, a vacancy of O) in a stack of amorphous Al₂O₃ on amorphous InGaZn₄O₇, by the passivant", "F at the O vacancy of amorphous Al₂O₃ in a stack of amorphous Al₂O₃ on amorphous InGaZn₄O₇, by its depth at interface 1, amorphous InGaZn₄O₇ under amorphous Al₂O₃"], "model": "The clean cell has 273 atoms and is 11.0 × 11.0 Å in the plane. It repeats 14 Å of amorphous InGaZn₄O₇ and 11 Å of amorphous Al₂O₃, with no vacuum. The periodic stack has 14 Å of amorphous InGaZn₄O₇ and 11 Å of amorphous Al₂O₃, with two abrupt interfaces and no hydrogen. Both glasses were melted and quenched together, with walls to keep their cations from mixing, on the learned potential NEP89, and then annealed on the learned potential PET-MAD, while a restraint kept the layers from polarising along the normal. This one was chosen from 10 that r²SCAN relaxed, by their energies, gaps, built-in fields and odd coordinations. r²SCAN aged it by keeping whichever of 490 local disturbances lowered it, and relaxed its atoms and its period at a fixed area. The disorder of so small a cell leaves a built-in field of about 0.6 V/nm in the amorphous Al₂O₃, in r²SCAN. It is one model of many possible local structures.", "method": "Plane-wave PAW DFT in our DFT code, with waves that fade out about a cutoff of 510 eV and end at 561, the one k-point (¼, ¼, ¼) and 0.01 eV of Gaussian smearing. The meta-GGA r²SCAN and the screened hybrid HSE06 each relaxed all the atoms, at a fixed lattice. The learned potential PET-MAD, which knows no charge, relaxed 54 starts of the bare defect and 46 with the passivant, and proposed their forms. Rough neutral single points, and then the relaxed states' orbitals, suggested which charges could be stable with the Fermi level between about -0.2 and 4.1 eV on HSE06's scale below. No charge past ±4 was tried, nor past ±2 in a cell that differs from the clean one only by an O atom or an added H. r²SCAN relaxed the likeliest forms, and any that were built by rule, with the charge +2, +1 or 0 when bare and +1 or 0 with the passivant. In each charge that the bare defect or the passivated one held, it also relaxed any new form among the lowest two that another learned potential found from those forms and 32 or more distortions. For the bare and the passivated defect that search had two rounds, whose starts and forms are counted together, repeats included. The second had more and other distortions, and handed up to twice as many forms to r²SCAN. HSE06 relaxed the lowest of them, and further starts. Each charge's lowest state was then solved again with a free spin and a search for lower electronic states. A charge counts only if it stays at the defect, and its periodic images are removed by this study's own solution of Komsa and Pasquarello's model for layered dielectrics. The single points are only of the charges that HSE06 holds. So small a cell can't show a shallow level. A layer's band edges are calculated apart, in the same functional on a k-mesh, and lined up by the potential at its inner atoms. They are the bulk material's, and lack a thin layer's confinement, though a monolayer's are those of the lone sheet. A crystal's have r²SCAN's shift from spin–orbit coupling, which nothing else has, and a glass's lie in the tails of its bands. No energy has vibrations or temperature.", "known_errors": "Against 10 measured activation energies of H₂'s reaction with dangling bonds and of the H's loss, with zero-point terms, HSE06 was 0.35 eV off on average (16% of their size). That missed our marks, but beat predicting no change between like cases. The others' mean misses were: HISS 0.36 eV (17%), r²SCAN 0.39 eV (18%). At the Si and Ge of a channel, its barriers counted from H₂ in the gas were on average 0.33 eV too low (21%), and its energies to free an H atom 0.48 eV too high (18%). Some of the measured barriers count from H₂ dissolved in the oxide, which could move that first error by 0.1 eV (6%) either way. Those are all in Si, SiGe, SiC or SiO₂, and no other material's, passivant's or step's energy was checked. r²SCAN's anharmonic X–H stretches were on average 2.6% from 12 measured ones, some of them on free surfaces. That failed our check, as it did no better between like cases than predicting no change. Against 10 measured levels of dangling bonds at Si and SiC under SiO₂, HSE06 was 0.58 eV off on average (28% of the gap). That failed our check, as it did no better between like cases than predicting no change. On Si its +1/0 levels were on average 0.31 eV too low (28%), and its 0/−1 levels 0.13 eV too high (12%). On SiC those of a C adatom over a second-layer C, which may not be the measured centre, were 2.01 eV too high (62%). Against 46 measured levels of main-group defects in bulk crystals, placed in the middle of such stacks' channels, HSE06 gave a value for 43, and was 0.13 eV off on average (7% of the gap). That missed our marks, but beat predicting no change between like cases. Against 24 measured levels of transition metals placed likewise, HSE06 was 0.18 eV off on average (13% of the gap). That passed our check. Against 9 measured levels in insulators, which are less surely assigned, HSE06 gave a value for 7, and was 0.54 eV off on average (8% of the insulator's calculated gap), mostly too low. That missed our marks, but beat predicting no change between like cases. Against 36 measured valence offsets at insulators, HSE06 was 0.73 eV off on average (36% of their size), mostly too low. That missed our marks, but beat predicting no change between like cases. HSE06's isotropic hyperfine couplings were a median of 22% from 9 measured ones. That missed our marks, but beat predicting no change between like cases. A 4×4 k-mesh moved r²SCAN's formation energies of seven defects by up to 0.03 eV (about 1%) in a stack on Si that is 12 Å wide, and a Si vacancy's by 0.18 eV (about 5%) in one of 11 Å. The search for forms had one round unless the method says two, and it can miss a lower one, above all in a glass. After one round, a harder search put some charge over 0.1 eV lower in r²SCAN in 18 of 70 random defects, by 0.55 eV on average (19% of those formation energies) and up to 1.3. After two, a third round did so in 8 of 50 others, by 0.47 eV on average (23% of those formation energies) and up to 1.0. A state with fewer than two unpaired electrons had our DFT code's light search for lower electronic states, and its standard one lowered none of 180 such states. In 139 defects, VASP's r²SCAN levels on the same structures differed by 0.02 eV on average (0.8% of the first layer's HSE06 gap). In 73 cases drawn at random, a wider search from another seed found a passivated form over 0.1 eV lower in r²SCAN for 21, by up to 3.44 eV (74% of its binding energy). In 69 cases, VASP's r²SCAN binding energy on the same structures differed by 0.03 eV on average (0.5%).", "notes": ["The lone interstitial: In HSE06's charge 0 it brings the new bonds Al148–F274 and Al164–F274. In HSE06's charge −1 it brings the new bonds Zn48–O87, Al148–F274 and Al164–F274. ", "Bare: In r²SCAN charge +2 lies 0.43 eV lower, by its relaxation alone, once the defect has moved to a site nearby, which isn't counted here.", "Bare: In HSE06 these atoms have left their sites in the clean stack, by up to 1.8 Å: in charge +2, Al160. The energies and levels of such a charge include that rearrangement.", "Bare: No vacancy was annealed. An ionic glass can close up around an ionised one, so charge +2 may reach lower forms, which would raise its levels. In two bulk cells of amorphous IGZO, anneals gained 0.5 to 0.9 eV, though much of that may have been the glass's own ageing.", "Bare: The defect may have further levels in its own layer's wider gap, since a charge whose orbital lies in the bands of amorphous InGaZn₄O₇ can't be kept on it here.", "Bare: At a level outside the gap of amorphous InGaZn₄O₇, one of the two charges would in time give its carrier to those bands. It stays at the defect here, since this thin cell's gap is wider or its own atoms hold it.", "With the passivant: In HSE06 these atoms have left their sites in the clean stack, by up to 1.7 Å: in charge +1, Al174 and O243. The energies and levels of such a charge include that rearrangement.", "With the passivant: Other charges were tried only in r²SCAN, which gave none that HSE06 took up. This cell can't show a shallow level.", "With the passivant: The defect may have further levels in its own layer's wider gap, since a charge whose orbital lies in the bands of amorphous InGaZn₄O₇ can't be kept on it here."], "conventions": "Edges, levels and orbitals count from each functional's own valence edge of amorphous InGaZn₄O₇, where that layer comes nearest to the bare defect, though a lone interstitial inside that layer counts from the edge at its own place. A built-in field makes that edge vary with depth, which moves any energy that changes the charge. A binding energy is what it takes to remove the passivant, and a reaction energy is negative where passivation gives energy off. An energy at an edge or at mid-gap has the Fermi level there in amorphous InGaZn₄O₇, and each defect in its lowest held charge. Atoms keep their numbers in the clean stack, added ones follow those, and z runs across the layers. Each near atom is at its periodic image nearest the defect, so a bond may cross the cell's edge. An IAO charge is an atom's charge in our DFT code's intrinsic atomic orbitals.", "band_edges_eV": {"HSE06": {"amorphous InGaZn₄O₇": {"valence": 0.0, "conduction": 2.47}, "amorphous Al₂O₃": {"valence": -0.15, "conduction": 5.29}}, "HISS": {"amorphous InGaZn₄O₇": {"valence": 0.0, "conduction": 3.4}, "amorphous Al₂O₃": {"valence": -0.24, "conduction": 6.27}}, "TASK": {"amorphous InGaZn₄O₇": {"valence": 0.0, "conduction": 2.25}, "amorphous Al₂O₃": {"valence": -0.3, "conduction": 5.82}}, "r²SCAN": {"amorphous InGaZn₄O₇": {"valence": 0.0, "conduction": 1.32}, "amorphous Al₂O₃": {"valence": -0.18, "conduction": 4.2}}}, "binding_energy_eV": {"against a free F atom": {"at the valence edge": {"HSE06": 2.46, "r²SCAN": 3.72}, "at mid-gap": {"HSE06": 3.7, "HISS": 3.72, "r²SCAN": 4.38}, "at the conduction edge": {"HSE06": 4.93, "HISS": 5.41, "r²SCAN": 5.04}}}, "reaction_energy_at_mid-gap_eV": {"exchanging atoms with F₂ molecules": {"HSE06": -2.92, "HISS": -3.07, "r²SCAN": -3.52}}, "effect on the gap of amorphous InGaZn₄O₇": {"bare, it has the charge +2 across the gap, as a fixed charge or an ionised donor; with the passivant, it has the charge +1 across the gap, as a fixed charge or an ionised donor": ["HSE06", "HISS", "r²SCAN"]}, "lowest_held_charges_as_the_Fermi_level_rises_through_that_gap": {"bare": {"HSE06": ["+2"], "HISS": ["+2"], "TASK": ["+2"], "r²SCAN": ["+2"]}, "passivated": {"HSE06": ["+1"], "HISS": ["+1"], "r²SCAN": ["+1"]}}, "charge_transition_levels_eV": {"bare": {"+2/0": {"HSE06": 3.9, "HISS": 4.69, "TASK": 3.15, "r²SCAN": 3.0}}, "passivated": "No deep level was found."}, "agreement_of_the_functionals": {"spread_of_the_binding_energy_at_mid-gap": "0.68 eV, or 18% of HSE06's binding energy", "all_give_the_reaction_with_the_elements_one_sign": true, "all_give_one_effect_on_the_gap": true}, "bare_at_mid-gap_in_HSE06": [{"charge": "+2", "net_spin_moment_mu_B": 0, "atoms": [{"atom": "Al160", "bonds_angstrom": {"O134": 1.771, "O257": 1.855, "O220": 1.862, "O137": 1.898, "O213": 1.955}, "iao_charge": 1.35, "iao_charge_in_the_clean_stack": 1.37}, {"atom": "Al190", "bonds_angstrom": {"O263": 1.715, "O196": 1.74, "O272": 1.74, "O238": 1.81}, "bond_angles_degrees": [89.6, 92.6, 102.3, 112.1, 120.5, 125.0], "iao_charge": 1.38, "iao_charge_in_the_clean_stack": 1.33}, {"atom": "Al174", "bonds_angstrom": {"O243": 1.669, "O213": 1.776, "O246": 1.778, "O211": 1.798}, "bond_angles_degrees": [99.0, 104.1, 106.0, 107.8, 108.6, 127.8], "iao_charge": 1.33, "iao_charge_in_the_clean_stack": 1.32}, {"atom": "O101", "bonds_angstrom": {"Al192": 1.737, "Al144": 1.934, "Al149": 1.985}, "bond_angles_degrees": [75.8, 135.9, 138.0], "iao_charge": -0.9, "iao_charge_in_the_clean_stack": -0.89}, {"atom": "Al146", "bonds_angstrom": {"O255": 1.772, "O245": 1.777, "O269": 1.839, "O78": 1.889}, "bond_angles_degrees": [97.5, 98.6, 106.3, 109.3, 119.5, 122.3], "iao_charge": 1.26, "iao_charge_in_the_clean_stack": 1.25}, {"atom": "Al147", "bonds_angstrom": {"O262": 1.788, "O231": 1.805, "O229": 1.86, "O207": 1.914, "O133": 1.972}, "iao_charge": 1.32, "iao_charge_in_the_clean_stack": 1.3}, {"atom": "O218", "bonds_angstrom": {"Al155": 1.738, "Al182": 1.882, "Al161": 1.927}, "bond_angles_degrees": [94.8, 102.5, 124.9], "iao_charge": -0.88, "iao_charge_in_the_clean_stack": -0.89}, {"atom": "Al149", "bonds_angstrom": {"O262": 1.755, "O216": 1.802, "O228": 1.807, "O232": 1.85, "O101": 1.985}, "iao_charge": 1.33, "iao_charge_in_the_clean_stack": 1.3}], "distances_across_the_defect_angstrom": {"Al160–Al174": 3.04, "Al190–Al174": 3.72, "Al160–Al190": 5.01}, "new_bonds_angstrom": {"Zn29–O264": 2.2, "Zn34–O143": 2.21, "O137–Al160": 1.9, "Al160–O213": 1.95, "Al160–O257": 1.86, "Al161–O218": 1.93, "Al172–O268": 1.89, "Al193–O236": 2.07}, "broken_bonds_angstrom": {"O101–Al146": 2.41, "Al147–O218": 2.4, "Al149–O257": 3.02, "Al160–O268": 3.96, "Al176–O229": 2.59, "Al180–O213": 2.69, "Al191–O238": 2.32, "Al194–O243": 3.37}, "largest_move_of_a_host_atom_angstrom": {"within 5 Å": 1.82, "beyond": 0.49}, "included_correction_for_periodic_images_eV": 0.13}], "passivated_in_HSE06": [{"charge": "+1", "net_spin_moment_mu_B": 0, "atoms": [{"atom": "F274", "bonds_angstrom": {"Al190": 1.798, "Al160": 1.815}, "bond_angles_degrees": [140.3], "iao_charge": -0.48}, {"atom": "Zn34", "bonds_angstrom": {"O203": 1.952, "O255": 1.958, "O215": 2.038, "O143": 2.235}, "bond_angles_degrees": [92.4, 92.5, 99.4, 113.5, 115.3, 136.5], "iao_charge": 1.54, "iao_charge_in_the_clean_stack": 1.54}, {"atom": "O222", "bonds_angstrom": {"Al162": 1.769, "Al144": 1.915, "Al168": 1.962}, "bond_angles_degrees": [95.1, 123.3, 125.9], "iao_charge": -0.92, "iao_charge_in_the_clean_stack": -0.95}, {"atom": "Al149", "bonds_angstrom": {"O262": 1.783, "O216": 1.785, "O228": 1.828, "O232": 1.866, "O101": 1.967}, "iao_charge": 1.31, "iao_charge_in_the_clean_stack": 1.3}, {"atom": "O257", "bonds_angstrom": {"Al163": 1.795, "Al174": 1.798, "Al161": 1.852}, "bond_angles_degrees": [113.9, 119.6, 123.9], "iao_charge": -0.89, "iao_charge_in_the_clean_stack": -0.91}, {"atom": "Al174", "bonds_angstrom": {"O243": 1.709, "O211": 1.756, "O213": 1.766, "O257": 1.798}, "bond_angles_degrees": [91.3, 104.8, 106.3, 110.9, 120.6, 121.6], "iao_charge": 1.35, "iao_charge_in_the_clean_stack": 1.32}, {"atom": "O246", "bonds_angstrom": {"Al188": 1.734, "Al158": 1.85, "Al181": 1.87}, "bond_angles_degrees": [97.0, 97.9, 144.6], "iao_charge": -0.91, "iao_charge_in_the_clean_stack": -0.89}, {"atom": "Al194", "bonds_angstrom": {"O209": 1.751, "O70": 1.77, "O232": 1.787, "O211": 1.8}, "bond_angles_degrees": [97.1, 99.8, 100.1, 102.1, 130.4, 132.2], "iao_charge": 1.37, "iao_charge_in_the_clean_stack": 1.32}], "new_bonds_angstrom": {"Zn34–O143": 2.24, "Al160–O243": 1.91, "Al160–F274": 1.81, "Al174–O257": 1.8, "Al181–O246": 1.87, "Al190–F274": 1.8}, "broken_bonds_angstrom": {"Zn34–O222": 2.42, "Al149–O257": 2.83, "Al174–O246": 3.91, "Al194–O243": 3.67}, "largest_move_of_a_host_atom_angstrom": {"within 5 Å": 1.74, "beyond": 0.63}, "included_correction_for_periodic_images_eV": 0.03, "near_atoms_angstrom": {"F274": [0.0, 0.0, 0.0], "Al190": [1.24, -0.24, 1.28], "Al160": [-1.62, -0.65, -0.51], "O243": [-0.46, -2.14, -0.81], "O263": [1.12, 1.54, 1.44], "O272": [0.29, -1.67, 1.81], "O220": [-1.57, 0.57, -1.85], "Al183": [0.84, 2.4, -0.1], "O73": [1.24, 1.55, -1.6], "O199": [-0.94, 2.43, 0.34], "O268": [-2.52, -0.44, 0.98], "Al162": [-0.03, 0.92, -2.7], "Al193": [-0.59, 1.94, 2.04], "O196": [2.77, -0.9, 0.67], "Al171": [-0.24, -2.93, 0.75], "O214": [-0.97, 0.44, 2.9], "Al174": [-0.21, -2.16, -2.5], "O213": [0.33, -0.72, -3.36], "O246": [3.2, -0.26, -2.32], "Al158": [3.98, -0.49, -0.66], "Al181": [3.07, 1.6, -2.3], "O222": [-0.27, 2.34, -3.72], "O257": [-1.73, -2.8, -3.23], "O211": [1.07, -3.12, -3.23], "O216": [-1.8, 3.85, -1.82], "Al161": [-3.11, -3.02, -2.01], "O232": [0.09, -4.95, -1.44], "O262": [-2.51, -4.48, -1.27], "Al188": [3.44, -0.44, -4.03], "Al144": [-1.79, 3.52, -3.66], "Al168": [1.05, 3.78, -3.91], "Al194": [1.48, -4.73, -2.54], "Al163": [-1.97, -2.71, -5.0], "O228": [-0.42, 4.8, -3.64], "O203": [-1.66, 0.92, -5.75], "Al149": [-1.47, -5.47, -2.33], "O209": [2.82, -5.28, -1.56], "Zn34": [-0.63, 2.54, -6.1], "O215": [1.24, 3.23, -5.67], "O255": [-2.1, 3.7, -5.52], "O70": [1.92, 5.4, -4.02], "O101": [-2.85, 5.35, -3.71], "O143": [-1.07, 2.46, -8.29]}}], "higher_forms_with_the_passivant": {"charge +1": {"r²SCAN": [{"eV_higher": 0.39, "net_spin_moment_mu_B": 0, "new_bonds_angstrom": {"Zn29–O264": 2.28, "O137–Al160": 1.89, "Al150–O227": 1.94, "Al160–O257": 1.83, "Al160–F274": 1.87, "Al161–O218": 2.01, "Al172–O268": 1.89, "Al174–F274": 1.81}, "broken_bonds_angstrom": {"Zn43–O89": 2.68, "O101–Al149": 2.61, "Al149–O257": 3.28, "Al150–O238": 2.87, "Al160–O268": 3.72, "Al173–O201": 2.8, "Al176–O229": 2.51}}, {"eV_higher": 0.47, "net_spin_moment_mu_B": 0, "new_bonds_angstrom": {"Zn34–O143": 2.19, "Al160–O243": 1.95, "Al160–F274": 1.79, "Al174–O257": 1.8, "Al181–O246": 1.85, "Al183–O244": 1.88, "Al190–F274": 1.78}, "broken_bonds_angstrom": {"Zn34–O222": 2.46, "Al149–O257": 2.89, "Al174–O246": 4.07, "Al183–O199": 3.16, "Al194–O243": 3.61}}, {"eV_higher": 0.52, "net_spin_moment_mu_B": 0, "new_bonds_angstrom": {"Zn34–O143": 2.19, "Al160–O256": 1.89, "Al160–F274": 1.81, "Al174–O257": 1.83, "Al179–O230": 1.99, "Al181–O246": 1.86, "Al190–F274": 1.89}, "broken_bonds_angstrom": {"Ga9–O104": 2.53, "Al149–O257": 2.91, "Al167–O256": 2.89, "Al174–O246": 3.68, "Al181–O230": 3.1, "Al194–O243": 3.03}}, {"eV_higher": 0.94, "net_spin_moment_mu_B": 0, "new_bonds_angstrom": {"Al160–O199": 2.13, "Al160–O256": 1.91, "Al174–F274": 1.89, "Al190–F274": 1.88}, "broken_bonds_angstrom": {"Al167–O256": 2.61}}]}}, "charges_tried_and_not_held_with_the_passivant": {"r²SCAN": {"0": "an electron lay in the stack's own empty states, wholly or in part"}}, "run_times": ["r²SCAN relaxation in our DFT code, 38 runs (272 to 274 atoms): 41 to 847 s each on 16 vCPUs (AMD EPYC, Intel Xeon).", "search of the defect's forms with the learned potential PET-MAD, 6 runs (272 to 274 atoms): 146 to 537 s each on 16 vCPUs (AMD EPYC, Intel Xeon).", "r²SCAN single point with a search for lower states in our DFT code, 5 runs (272 to 274 atoms): 156 to 397 s each on 16 vCPUs (AMD EPYC, Intel Xeon).", "r²SCAN rough single points on the proposed forms in our DFT code, 10 runs (272 to 274 atoms): 23 to 236 s each on 16 vCPUs (AMD EPYC, Intel Xeon).", "relaxations with a learned potential, and not DFT, 8 runs (272 to 274 atoms): 7 to 16 s each on one shared H100.", "HSE06 relaxation in our DFT code, 4 runs (272 to 274 atoms): 320 to 400 s each on 16 vCPUs (AMD EPYC).", "HSE06 single point with a search for lower states in our DFT code (273 atoms): 607 s on 32 vCPUs (AMD EPYC).", "HSE06 relaxation in our DFT code, 2 runs (272 to 274 atoms): 46 to 70 s each on one H100.", "HSE06 single point with a search for lower states in our DFT code, 2 runs (272 to 274 atoms): 41 to 47 s each on one H100.", "HSE06 single point with a search for lower states in our DFT code, 3 runs (272 to 274 atoms): 35 to 40 s each on one H200.", "HISS single point with a search for lower states in our DFT code, 3 runs (272 to 273 atoms): 49 to 51 s each on one H200.", "HISS single point with a search for lower states in our DFT code (273 atoms): 625 s on 32 vCPUs (AMD EPYC).", "TASK single point with a search for lower states in our DFT code, 3 runs (272 to 273 atoms): 135 to 224 s each on 16 vCPUs (AMD EPYC).", "HSE06 relaxation in our DFT code, 2 runs (273 to 274 atoms): 18 to 23 s each on one H200.", "HSE06 relaxation in our DFT code (274 atoms): 2,142 s on 32 vCPUs (AMD EPYC)."]}